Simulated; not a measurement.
{"formula": "ScTiCu", "space_group": "P4/nmm", "property": "a calculation that gave no result", "of": {"calculation": "magnetocrystalline anisotropy", "settings": {"functional": "r2SCAN", "self-consistent": false}}, "method": {"name": "magnetocrystalline anisotropy, for the crystal as relaxed in r²SCAN", "program": "dft"}, "caution": "The crystal's structure or ground state is in some doubt; see the notes after the results.", "structure": {"origin_choice": 2, "cell": {"a": 3.085, "c": 10.936}, "sites": [["Sc", "2c", 0.25, 0.25, 0.1191], ["Ti", "2c", 0.25, 0.25, 0.4205], ["Cu", "2c", 0.25, 0.25, 0.7143]], "relaxed_in": "r²SCAN", "starting_structure": "a calculated one from the Open Quantum Materials Database"}, "ground_state": {"method": "r²SCAN", "program": "dft", "energy_above_hull_meV_per_atom": 82, "magnetic_order": "ferromagnetic", "kind_of_order_is_decided_in_this_method": false}, "notes_on_the_results": {"notes": ["The anisotropy is not settled, since the spins' response to spin–orbit coupling could not be solved.", "The remaining notes are on the crystal's structure and ground state.", "The magnetic order is undecided, since the lowest states are too close to rank with confidence. DFT often gives a metal weak moments that the real one lacks, so this one's may not be real."]}, "run_times": {"this_calculation": ["r²SCAN single point with force-theorem magnetic anisotropy, stopped by an error (6 atoms, 432 k-points, spin-polarised): 43 s on 16 vCPUs (AMD EPYC)."]}}